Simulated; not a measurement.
{"formula": "ZrFeNi4", "space_group": "F-43m", "property": "relaxed structure and formation energy", "method": {"name": "r²SCAN", "program": "dft", "known_error": "On magnetic metals in our tests, it missed measured formation enthalpies by 0.08 eV per atom and volumes by 2% on average. Its competing phases and elements may have used any of our builds. Put on one zero, their energies agreed within 0.13 meV per atom in nine of ten, but about one magnetic run in fifty ended in another state."}, "notes": ["A learned potential took the relaxation's first steps, and DFT finished it. No distortion of lower symmetry was looked for, except any that an order of spins or orbitals brings, so the crystal may be unstable against one.", "The hull is built from a list of measured and predicted phases of these elements, in the same method. Most of those were relaxed by a learned potential and then loosely by DFT, which in a few left the potential's cell as it was.", "In our tests the cohesive energies of 22 transition metals missed by 0.4 eV per atom on average, and a compound carries its elements' errors in proportion.", "The states at the Fermi level are averaged over about 0.1 eV.", "The formation energy is relative to ω-Zr (lower in r²SCAN than its usual form), ferromagnetic bcc Fe and ferromagnetic fcc Ni.", "Our list of phases has no other structure of this formula, so none was compared.", "r²SCAN puts the magnetic metals Cr, Fe and Co too low in energy beside many of their compounds, so one that has been made can seem unstable, most of all where that element is among its competing phases. In our tests, the formation energies of CoSb, Co₂P, Zr₂Co, HfCo₂, FeGe, FeSi and Cr₃Si lay about 0.1 to 0.2 eV per atom above measured ones, but those of Pt's alloys with Cr or Fe (CrPt₃, FePt, FePt₃ and Fe₃Pt) lay about as far below.", "r²SCAN can give a metal moments that are too large, or that the real one lacks, and can choose the wrong order."], "structure": {"cell": {"a": 6.702}, "sites": [["Zr", "4a", 0, 0, 0], ["Fe", "4c", 0.25, 0.25, 0.25], ["Ni", "16e", 0.6239, 0.6239, 0.6239]], "relaxed_in": "r²SCAN", "before_relaxation": {"source": "a calculated one from the Alexandria database", "space_group": "F-43m", "cell": {"a": 6.755}, "sites": [["Zr", "4a", 0, 0, 0], ["Fe", "4c", 0.25, 0.25, 0.25], ["Ni", "16e", 0.6241, 0.6241, 0.6241]]}}, "values": {"formation_energy_eV_per_atom": -0.264, "energy_above_hull_meV_per_atom": 65, "cohesive_energy_eV_per_atom": 5.09, "band_gap_eV": 0.0, "states_at_fermi_level_per_eV_per_atom": 0.47, "unenhanced_sommerfeld_coefficient_mJ_per_K2_per_mol_of_atoms": 1.11, "density_g_per_cm3": 8.42, "volume_Å3_per_atom": 12.54, "magnetic_order": "ferromagnetic", "kind_of_order_is_decided_in_this_method": true, "net_moment_μB_per_formula_unit": 4.17, "dimensions_of_bonding": 3, "is_polar": false, "nearest_neighbours_Å": {"Ni–Ni": 2.35, "Fe–Ni": 2.78, "Zr–Ni": 2.78}, "neighbours": {"Zr": "12 Ni at 2.78 Å and 4 Fe at 2.90 Å", "Fe": "12 Ni at 2.78 Å and 4 Zr at 2.90 Å", "Ni": "6 Ni (3 at 2.35 and 3 at 2.39 Å), 3 Fe at 2.78 Å and 3 Zr at 2.78 Å [icosahedron]"}, "lowest_mixture_of_other_formulas": [{"formula": "ZrNi3", "space_group": "P6_3/mmc", "share_of_atoms": 0.667, "formation_energy_eV_per_atom": -0.441, "structure_is_from": "the Materials Project"}, {"formula": "FeNi", "space_group": "P4/mmm", "share_of_atoms": 0.333, "formation_energy_eV_per_atom": -0.105, "structure_is_from": "the Materials Project"}], "energy_above_that_mixture_meV_per_atom": 65}, "run_times": {"relaxation_and_ground_state": ["The learned potential PET-OMat, first guess at the structure, which DFT may not use (6 atoms): 9 s on 4 vCPUs (AMD EPYC).", "r²SCAN single point, 7 runs: from 6 s (6 atoms, 432 k-points, light settings) to 24 s (12 atoms, 256 k-points, spin-polarised, light settings) on 4 vCPUs (Intel Xeon), summing to 94 s.", "r²SCAN single point, 4 runs (spin-polarised): from 17 s (24 atoms, 128 k-points, light settings) to 40 s (24 atoms, 392 k-points) on 16 vCPUs, summing to 1.9 min.", "r²SCAN relaxation (6 atoms, 8×8×8 k-mesh, spin-polarised, 4 steps): 21 s on 4 vCPUs (Intel Xeon).", "r²SCAN relaxation, 2 runs (spin-polarised): 13 s (12 atoms, 256 k-points, 6 steps) and 47 s (24 atoms, 128 k-points, 5 steps) on 16 vCPUs.", "r²SCAN single point (12 atoms, 216 k-points, spin-polarised, light settings): 1.9 min on 4 vCPUs (Intel Xeon).", "r²SCAN single point with band energies (6 atoms, 11×11×11 k-mesh, bands at 108 k-points, spin-polarised): 61 s on 4 vCPUs (Intel Xeon).", "Together these used 65 vCPU-minutes."]}}